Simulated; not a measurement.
{"formula": "SrGa7", "space_group": "C2/m", "property": "orbital make-up of the electronic states", "method": {"name": "r²SCAN, with Löwdin's projections of the states", "program": "our DFT code", "known_error": "In our tests on 61 crystals, our DFT code and VASP agreed within 0.05 eV on a centre and 1 point on a share nine times in ten, but another choice of orbitals often changes a share by 10 to 60% of itself, and typically moves a centre by 0.1 eV, or by 0.3 for an early metal's d and 0.7 for a metal's p."}, "notes": ["Our DFT code projects the states on free atoms' orbitals, made orthogonal by Löwdin's method, and our own script averages over energy, so counts and shares are approximate.", "A shell's centre is the mean energy of the middle 80% of its filled states, over all its element's atoms, and its marks are the means around their 10% and 90% points. Its count includes its share of the bonds, so a formally empty shell has one too.", "Energies are from the Fermi level, and states are counted down to −17 eV. A shell may have gaps between its marks, so its centre is a mean and needn't be a level. Weight in a distant band can pull a mark far out, and the centre too.", "Densities of states are of both spins, and are converged to about 5%, except beside narrow peaks and in dips. Those at the Fermi level are averaged over about 0.1 eV, so beside a steep edge they take in its tail.", "The rest of the states lies in shells that aren't named, such as most elements' outer s, or in no orbital, as between the atoms. Most metals' empty p shells aren't projected on, so their neighbours' counts and shares take in part of that weight.", "The empty d shell of Sr is projected on for the shares, and not for the counts.", "The d shell of Sr is wide enough to take in part of the neighbours' states, so its weight at the Fermi level can be too high."], "values": {"filled_shells": {"Ga 4s": {"electrons_per_atom": 1.1, "centre_eV": -6.45, "lower_mark_eV": -10.3, "upper_mark_eV": -2.0}, "Ga 4p": {"electrons_per_atom": 2.1, "centre_eV": -3.81, "lower_mark_eV": -8.8, "upper_mark_eV": -0.8}}, "states_at_the_fermi_level_per_eV_per_atom": 0.22, "mean_states_per_eV_per_atom_in_ranges_from_the_fermi_level": {"−1.5 to 0 eV": 0.31, "−0.3 to 0 eV": 0.24, "0 to 0.3 eV": 0.26, "0 to 1.5 eV": 0.43}, "shares_at_the_fermi_level_percent": {"Ga 4p": 64, "Ga 4s": 21, "Sr 4d": 11, "the rest": 5}, "states_at_the_fermi_level_per_eV_per_atom_of_its_element": {"Sr 4d": 0.19, "Ga 4s": 0.053, "Ga 4p": 0.16}}, "structure": {"cell": {"a": 10.751, "b": 6.846, "c": 4.982, "beta": 113.01}, "sites": [["Sr", "2a", 0, 0, 0], ["Ga", "2b", 0, 0.5, 0], ["Ga", "4i", 0.2566, 0, 0.7217], ["Ga", "8j", 0.1311, 0.3165, 0.6468]], "relaxed_in": "r²SCAN", "starting_structure": "a calculated one from the Alexandria database"}, "ground_state": {"method": "r²SCAN", "program": "our DFT code", "energy_above_hull_meV_per_atom": 135, "magnetic_order": "none"}, "notes_on_the_results": {"notes": ["Within 1.5 eV of the Fermi level the density of states, per eV and atom and averaged over about 0.1 eV, is highest (0.52) at +1.15 eV. Within 1.5 eV of the Fermi level it is lowest (0.22) at +0.05 eV."]}, "run_times": {"this_property": ["Our DFT code, r²SCAN single point with density of states, 2 runs (8 atoms, 392 k-points, 2,016-point k-mesh for the density of states): 21 to 23 s each on 16 vCPUs (AMD EPYC).", "Of these, the runs added for the analysis of the shells (methods run: r²SCAN) used 5.6 vCPU-minutes.", "Of these, the runs added for the analysis of the Fermi level (methods run: r²SCAN) used 6.1 vCPU-minutes.", "A calculation may also rest on runs that weren't added for it."]}}